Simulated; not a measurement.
{"formula": "BaAuAl3", "space_group": "Cmcm", "property": "relaxed structure and formation energy", "method": {"name": "r²SCAN", "program": "our DFT code", "known_error": "On alloys and other crystals with few anions or none in our tests, it missed measured formation enthalpies by 0.05 eV per atom and volumes by 1.5% on average. Its competing phases and elements may have used one too. Put on one zero, their energies agreed within 0.13 meV per atom in nine of ten, but about one magnetic run in fifty ended in another state."}, "notes": ["A learned potential took the relaxation's first steps, and DFT finished it. No distortion of lower symmetry was looked for, except any that an order of spins or orbitals brings, so the crystal may be unstable against one.", "The values with spin–orbit coupling rest on a further run, with no atom moved. All the others leave it out. In our tests on six compounds, our DFT code and VASP differed by 0.01 eV per atom on average in the coupling's effect on the formation energy.", "The hull is built from a list of measured and predicted phases of these elements, in the same method. Most of those were relaxed by a learned potential and then loosely by DFT, which in a few left the potential's cell as it was.", "In our tests the cohesive energies of 22 transition metals missed by 0.4 eV per atom on average, and a compound carries its elements' errors in proportion.", "The states at the Fermi level are averaged over about 0.1 eV.", "A label such as Al1 counts that element's sites, in the structure's order.", "The formation energy is relative to bcc Ba, fcc Au and fcc Al."], "structure": {"cell": {"a": 6.474, "b": 11.237, "c": 6.282}, "sites": [["Ba", "4c", 0, 0.2419, 0.25], ["Au", "4c", 0, 0.884, 0.25], ["Al", "4c", 0, 0.6443, 0.25], ["Al", "8e", 0.2637, 0, 0]], "relaxed_in": "r²SCAN", "before_relaxation": {"source": "a calculated one from the Open Quantum Materials Database", "space_group": "Cmcm", "cell": {"a": 6.507, "b": 11.227, "c": 6.342}, "sites": [["Ba", "4c", 0, 0.2426, 0.25], ["Au", "4c", 0, 0.8841, 0.25], ["Al", "4c", 0, 0.6449, 0.25], ["Al", "8e", 0.2645, 0, 0]]}}, "values": {"formation_energy_eV_per_atom": -0.504, "energy_above_hull_meV_per_atom": 0, "cohesive_energy_eV_per_atom": 3.75, "band_gap_eV": 0.0, "states_at_fermi_level_per_eV_per_atom": 0.36, "unenhanced_sommerfeld_coefficient_mJ_per_K2_per_mol_of_atoms": 0.84, "density_g_per_cm3": 6.03, "volume_Å3_per_atom": 22.85, "magnetic_order": "none", "formation_energy_with_spin_orbit_eV_per_atom": -0.519, "band_gap_with_spin_orbit_eV": 0.0, "states_at_fermi_level_with_spin_orbit_per_eV_per_atom": 0.36, "dimensions_of_bonding": 3, "is_polar": false, "nearest_neighbours_Å": {"Au–Al": 2.66, "Ba–Al": 3.39}, "neighbours": {"Ba": "12 Al at 3.39 to 3.64 Å and 4 Au (2 at 3.44 and 2 at 3.61 Å)", "Au": "5 Al (4 at 2.66 and 1 at 2.69 Å) and 4 Ba (2 at 3.44 and 2 at 3.61 Å)", "Al1": "1 Au at 2.69 Å, 4 Al at 2.73 Å and 4 Ba (2 at 3.39 and 2 at 3.42 Å)", "Al2": "2 Au at 2.66 Å, 6 Al (2 at 2.73 and 4 at 3.06 to 3.41 Å) and 4 Ba (2 at 3.57 and 2 at 3.64 Å) [distorted cuboctahedron]"}, "lowest_mixture_of_other_formulas": [{"formula": "Ba2AuAl7", "space_group": "P4mm", "share_of_atoms": 0.4, "formation_energy_eV_per_atom": -0.391, "structure_is_by_analogy": true}, {"formula": "BaAuAl2", "space_group": "Cmcm", "share_of_atoms": 0.32, "formation_energy_eV_per_atom": -0.573, "structure_is_from": "Alexandria"}, {"formula": "BaAu2Al4", "space_group": "Pnma", "share_of_atoms": 0.28, "formation_energy_eV_per_atom": -0.553, "structure_is_from": "Alexandria"}], "energy_above_that_mixture_meV_per_atom": -10}, "notes_on_the_results": {"notes": ["Another structure of this formula, one built by analogy with a form of CaAuAl₃, in space group I4mm, lies 8 meV per atom above the crystal.", "No moments survive from a start with parallel spins."]}, "run_times": {"relaxation_and_ground_state": ["The learned potential PET-MAD, first guess at the structure, which DFT may not use (10 atoms): 9 s on 4 vCPUs (Intel Xeon).", "Our DFT code, r²SCAN single point, 4 runs (10 atoms): from 12 s (36 k-points, spin-polarised) to 22 s (384 k-points) on 4 vCPUs (AMD EPYC), summing to 61 s.", "Our DFT code, r²SCAN relaxation, 2 runs (10 atoms): 13 s (180 k-points, 7 steps) and 19 s (384 k-points, 5 steps) on 16 vCPUs (AMD EPYC).", "Our DFT code, r²SCAN single point with band energies (10 atoms, 200 k-points, bands at 171 k-points): 14 s on 16 vCPUs (AMD EPYC).", "Our DFT code, r²SCAN single point with density of states (10 atoms, 90 k-points, 720-point k-mesh for the density of states): 16 s on 16 vCPUs (AMD EPYC).", "Our DFT code, r²SCAN+SOC single point with density of states (10 atoms, 90 k-points, 720-point k-mesh for the density of states): 26 s on 16 vCPUs (AMD EPYC).", "Together these used 28 vCPU-minutes."]}}